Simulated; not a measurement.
{"formula": "BeS", "space_group": "F-43m", "property": "relaxed structure and ground state", "method": {"name": "BLYP", "program": "dft", "in_general": "The crystal is relaxed with density functional theory in a plane-wave PAW code, using BLYP, a GGA functional, with spin. DFT starts from a learned potential's guess (PET-MAD or PET-OMat) where that lies near the starting structure, and from the starting structure too where the guess goes far. A few collinear magnetic orders are tried wherever a moment survives, and the relaxation keeps the starting symmetry unless such an order lowers it. All this is at 0 K, for perfectly ordered crystals, without zero-point energy, spin–orbit coupling, a Hubbard U or long-range dispersion forces."}, "structure": {"cell": {"a": 4.929}, "sites": [["Be", "4a", 0, 0, 0], ["S", "4c", 0.25, 0.25, 0.25]], "relaxed_in": "BLYP", "starting_structure": "a measured one from the Crystallography Open Database", "before_relaxation": {"space_group": "F-43m", "cell": {"a": 4.85}, "sites": [["Be", "4a", 0, 0, 0], ["S", "4c", 0.25, 0.25, 0.25]]}}, "values": {"volume_Å3_per_atom": 14.97, "density_g_per_cm3": 2.28, "formation_energy_eV_per_atom": -1.199, "band_gap_eV": 3.47, "least_direct_gap_eV": 5.66, "magnetic_order": "none"}, "measured": ["Measured at an unlisted temperature: a = 4.850 Å (Wyckoff, Crystal Structures, volume 1, 1963; COD 9008836). That cell is probably in the old kX units, and so may be 0.2% too short. The relaxed volume is 5.0% larger."], "notes_on_the_results": {"notes": ["Relaxed BeS: space group F-43m, 2 atoms in the primitive cell, 14.97 Å³ per atom, 2.28 g/cm³", "Neighbours: Be has 4 S at 2.13 Å [BeS₄ tetrahedron]. S has 4 Be at 2.13 Å. The shortest Be–Be distance is 3.49 Å.", "Formation energy: −1.199 eV per atom, from hcp Be (space group P6_3/mmc) and orthorhombic S₈ (space group Fddd).", "Magnetism: no moments survive from a start with parallel spins.", "Band gap (BLYP): 3.47 eV, indirect, from Γ to X. The least direct gap is 5.66 eV, at a point near k = (0.07, 0.05, 0). Here k is in the reciprocal axes of the conventional cell."]}, "run_times": {"this_calculation": ["BLYP single point, 2 runs (2 atoms): 1 s (7×7×7 k-mesh, spin-polarised) and 1 s (11×11×11 k-mesh) on 4 vCPUs (Intel Xeon).", "BLYP relaxation (2 atoms, 7×7×7 k-mesh, 5 steps): 3 s on 4 vCPUs (Intel Xeon).", "BLYP single point with band energies, 4 runs (2 atoms, 7×7×7 k-mesh): from 1 s (bands at 73 k-points) to 1 s (bands at 15 k-points) on 4 vCPUs (Intel Xeon), summing to 4 s.", "Together these used 36 vCPU-seconds."]}}